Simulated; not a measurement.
{"formula": "SrF2", "space_group": "Fm-3m", "property": "sound speeds, the Debye temperature, and rough estimates of the thermal conductivity", "method": {"name": "Christoffel's equation for sound, starting from the crystal as relaxed in BLYP", "program": "dft", "run_in": "BLYP", "by_quantity": ["Debye temperature, longitudinal speed of sound, transverse speed of sound: BLYP, from the elastic constants"], "in_general": "The elastic constants, from strained cells in the ground state's own method, give the speeds and the Debye temperature. Cahill's model gives the conductivity of a glass, and Slack's formula a rough one for the crystal, with no scattering calculated and the anharmonicity guessed from Poisson's ratio. In our test on 51 measured crystals, with r²SCAN's elastic constants, Slack's was typically off by a factor of 2.6, either way. The ground state's own program gives the stresses. Our own scripts fit the elastic constants to them, and apply the published formulas."}, "values": {"longitudinal_sound_speed_of_a_polycrystal_in_km/s": 5.06, "shear_sound_speed_of_a_polycrystal_in_km/s": 2.76, "Debye_mean_of_the_sound_speeds_in_km/s": 3.08, "highest_sound_speed_in_any_direction_in_km/s": 5.28, "lowest_sound_speed_in_any_direction_in_km/s": 2.59, "acoustic_impedance_of_a_polycrystal_in_MRayl": 20.5, "Debye_temperature_from_the_elastic_constants_in_K": 355, "least_lattice_thermal_conductivity_at_300_K_by_Cahill's_model_in_W/(m_K)": 0.8, "lattice_thermal_conductivity_at_300_K_by_Slack's_formula_in_W/(m_K)": 8.4}, "structure": {"cell": {"a": 5.908}, "sites": [["Sr", "4a", 0, 0, 0], ["F", "8c", 0.25, 0.25, 0.25]], "relaxed_in": "BLYP", "starting_structure": "a measured one from the Crystallography Open Database"}, "notes_on_the_results": {"notes": ["Sound, from the elastic constants by the DFT code's BLYP: in a polycrystal 5.06 km/s lengthwise and 2.76 in shear, from a bulk modulus of 62.4 GPa, a shear modulus of 30.9 GPa and a density of 4.05 g/cm³. Its acoustic impedance is 20.5 MRayl.", "The three waves' speeds in km/s are 5.28, 2.59 and 2.59 along a. Over all directions they range from 2.59 to 5.28.", "Debye temperature: 355 K, from a mean speed of 3.08 km/s, which is over the single crystal's directions and weights the slowest waves most.", "Cahill's model gives 0.80 W/(m K) at 300 K for the conductivity that its lattice would have as a glass, which is roughly the least that it could have.", "Slack's formula gives 8.4 W/(m K) at 300 K, for 3 atoms in the primitive cell and a Grüneisen parameter of 1.70, which is only guessed from Poisson's ratio, 0.29. No scattering of phonons was calculated."]}, "run_times": {"this_calculation": ["BLYP relaxation in a fixed cell for the elastic constants, 2 runs (3 atoms, 7×7×7 k-mesh, 3 steps): 3 s each on 4 vCPUs (Intel Xeon)."]}}